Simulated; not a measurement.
{"formula": "B4C", "space_group": "R-3m", "property": "sound speeds, the Debye temperature, and rough estimates of the thermal conductivity", "method": {"name": "Christoffel's equation for sound, starting from the crystal as relaxed in PBEsol", "program": "dft", "run_in": "PBEsol", "by_quantity": ["Debye temperature, longitudinal speed of sound, transverse speed of sound: PBEsol, from the elastic constants"], "in_general": "The elastic constants, from strained cells in the ground state's own method, give the speeds and the Debye temperature. Cahill's model gives the conductivity of a glass, and Slack's formula a rough one for the crystal, with no scattering calculated and the anharmonicity guessed from Poisson's ratio. In our test on 51 measured crystals, with r²SCAN's elastic constants, Slack's was typically off by a factor of 2.6, either way. The ground state's own program gives the stresses. Our own scripts fit the elastic constants to them, and apply the published formulas.", "caveats": ["This is the ideal B₁₂(CCC) structure that was first published. Real boron carbide has mostly B₁₁C icosahedra and C–B–C chains, and a model of that is calculated apart."]}, "structure": {"cell": {"a": 5.617, "c": 12.06}, "sites": [["B", "18h", 0.1079, 0.8921, 0.3862], ["B", "18h", 0.1656, 0.8344, 0.1405], ["C", "3a", 0, 0, 0], ["C", "6c", 0, 0, 0.1104]], "relaxed_in": "PBEsol", "starting_structure": "a calculated one from the Materials Project"}, "values": {"longitudinal_sound_speed_of_a_polycrystal_in_km/s": 13.59, "shear_sound_speed_of_a_polycrystal_in_km/s": 8.29, "Debye_mean_of_the_sound_speeds_in_km/s": 9.11, "highest_sound_speed_in_any_direction_in_km/s": 14.47, "lowest_sound_speed_in_any_direction_in_km/s": 7.26, "acoustic_impedance_of_a_polycrystal_in_MRayl": 34.1, "Debye_temperature_from_the_elastic_constants_in_K": 1397, "least_lattice_thermal_conductivity_at_300_K_by_Cahill's_model_in_W/(m_K)": 1.88, "lattice_thermal_conductivity_at_300_K_by_Slack's_formula_in_W/(m_K)": 62.3}, "notes_on_the_results": {"notes": ["Sound, from the elastic constants by the DFT code's PBEsol: in a polycrystal 13.59 km/s lengthwise and 8.29 in shear, from a bulk modulus of 233 GPa, a shear modulus of 172 GPa and a density of 2.51 g/cm³. Its acoustic impedance is 34.1 MRayl.", "The three waves' speeds in km/s are 14.17, 8.84 and 7.26 along a; 14.47, 7.45 and 7.45 along c. Over all directions they range from 7.26 to 14.47.", "Debye temperature: 1397 K, from a mean speed of 9.11 km/s, which is over the single crystal's directions and weights the slowest waves most.", "Cahill's model gives 1.88 W/(m K) at 300 K for the conductivity that its lattice would have as a glass, which is roughly the least that it could have.", "Slack's formula gives 62 W/(m K) at 300 K, for 15 atoms in the primitive cell and a Grüneisen parameter of 1.30, which is only guessed from Poisson's ratio, 0.20. No scattering of phonons was calculated."]}, "run_times": {"this_calculation": ["PBEsol relaxation in a fixed cell for the elastic constants, 4 runs (15 atoms, 175 k-points, 5 steps): 5 to 33 s each on 16 vCPUs (Intel Xeon), summing to 81 s.", "PBEsol relaxation in a fixed cell for the elastic constants (15 atoms, 175 k-points, 1 step): 4 s on 4 vCPUs (Intel Xeon).", "Together these used 22 vCPU-minutes."]}}